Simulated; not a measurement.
{"material": "GaTe on BiI₃", "family": "stacked monolayers of unlike semiconductors", "design": {"first": "BiI3", "second": "GaTe"}, "what": "The band offsets of one monolayer on another. The barrier for an electron is the second sheet's conduction edge less the first's, and for a hole the first's valence edge less the second's. Where a sheet's two faces are of different elements, the one named last faces the other sheet. A polar sheet's free structure may be given either way up. No sheet's stability was tested. Structures are Cartesian, in Å.", "method": "Each free sheet is relaxed in r²SCAN+rVV10 within its structure type, after a rough relaxation in PBEsol. Its band edges against the vacuum are HSE06's, with r²SCAN's shift by spin–orbit coupling. A slightly strained common cell, relaxed in r²SCAN+rVV10, adds the dipole that joining makes. It stands for a twisted or incommensurate stack, on which the spacing and binding depend. The sheets' mixing of states and screening of each other are left out, as are excitons, and an alloy is one ordered cell. All is in VASP, without spin polarisation.", "check_against_measurements": {"summary": "No barrier for electrons was scored against a measurement in this family. Five between dichalcogenides of Mo, W or Pt were missed by 0.07 eV on average (Baranowski 2017, Li 2021, Catanzaro 2023, Zhao 2024, Zhang 2025). The one that was found for another sheet, from MoS₂ into BN, is converted from two measurements for holes that disagree (Xing 2020, Huberich 2026), and the calculation is 1.3 eV under their mean. The barrier for holes failed its check, mostly through doubtful measurements that it missed by up to 2.8 eV, as from WSe₂ into SnS₂ (Zribi 2019). It was 0.4 to 0.5 eV too small into BN from three dichalcogenides (Ulstrup 2019, Sushko 2020, Magorrian 2022), and 0.4 too large from MoSe₂ into PbI₂ (Xiao 2020). From WS₂ into GaS it is 0.97 eV, against 0.58 for stoichiometric GaS and 0.92 for a sulphur-poor film (Lu 2021). The least change below is a guess from those misses. No binding energy was checked.", "properties": {"barrier for electrons": {"bar": "unchecked", "least_change_taken_as_resolved": "0.6 eV"}}, "failed": {"barrier for holes": "an error in a change of 1.12 eV, against a bar of 0.35 and 1.07 for predicting no change, mostly through three doubtful measurements among nine"}}, "first": {"name": "BiI3", "formula": "BiI3", "structure_type": "a honeycomb of octahedra, like BiI₃", "edges_against_the_facing_vacuum_eV": {"r2SCAN": {"valence": -6.757, "conduction": -3.831}, "HSE06": {"valence": -7.041, "conduction": -3.775}, "HSE06_with_spin_orbit_shift": {"valence": -6.792, "conduction": -4.628}}, "edges_in_this_cell's_zone": ["0.28 Å⁻¹ from Γ", "Γ"], "gap_eV": 2.164, "least_direct_gap_eV": 2.33, "vacuum_rise_from_far_to_facing_side_eV": -0.0, "before_relaxing": {"symbols": ["I", "I", "I", "Bi", "I", "I", "Bi", "I"], "cell": [[7.455266, 0.0, 0.0], [-3.727633, 6.45645, 0.0], [0.0, 0.0, 17.396724]], "positions": [[1.242544, 2.15215, 7.0], [2.485089, 0.0, 10.396724], [4.970178, -0.0, 7.0], [0.0, 4.3043, 8.698362], [2.485089, 4.3043, 10.396724], [-2.485089, 4.3043, 7.0], [3.727633, 2.15215, 8.698362], [-1.242544, 2.15215, 10.396724]]}, "relaxed": {"symbols": ["I", "I", "I", "Bi", "I", "I", "Bi", "I"], "cell": [[7.569155, 0.0, 0.0], [-3.784578, 6.555081, 0.0], [0.0, 0.0, 17.616638]], "positions": [[1.27976, 2.216609, 7.0], [2.559519, 0.0, 10.616638], [5.009636, 0.0, 7.0], [0.0, 4.370054, 8.808319], [2.504818, 4.338472, 10.616638], [-2.504818, 4.338472, 7.0], [3.784578, 2.185027, 8.808319], [-1.27976, 2.216609, 10.616638]]}}, "second": {"name": "GaTe", "formula": "GaTe", "structure_type": "like GaSe, with pairs of bonded cations", "edges_against_the_facing_vacuum_eV": {"r2SCAN": {"valence": -5.518, "conduction": -3.681}, "HSE06": {"valence": -5.756, "conduction": -3.521}, "HSE06_with_spin_orbit_shift": {"valence": -5.625, "conduction": -3.519}}, "edges_in_this_cell's_zone": ["0.13 Å⁻¹ from Γ", "M"], "gap_eV": 2.105, "least_direct_gap_eV": 2.52, "vacuum_rise_from_far_to_facing_side_eV": -0.0, "before_relaxing": {"symbols": ["Te", "Ga", "Ga", "Te"], "cell": [[4.004, 0.0, 0.0], [-2.002, 3.467566, 0.0], [0.0, 0.0, 18.819911]], "positions": [[0.0, 2.31171, 7.0], [0.0, 0.0, 8.189956], [0.0, 0.0, 10.629956], [0.0, 2.31171, 11.819911]]}, "relaxed": {"symbols": ["Te", "Ga", "Ga", "Te"], "cell": [[4.06497, 0.0, 0.0], [-2.032485, 3.520367, 0.0], [0.0, 0.0, 18.949462]], "positions": [[-0.0, 2.346911, 7.0], [-0.0, 0.0, 8.26209], [-0.0, 0.0, 10.687373], [-0.0, 2.346911, 11.949462]]}}, "alignment": "type II, with electrons in BiI₃ and holes in GaTe, 1.00 eV apart", "barriers_from_first_into_second_eV": {"electron": 1.106, "hole": -1.165}, "stack": {"principal_strains": [[-0.0158, -0.0158], [0.0166, 0.0166]], "spacing_A": 3.84, "rigid_binding_meV_per_A2": 10.0, "rise_of_second_sheet_by_the_dipole_eV": -0.002, "before_relaxing": {"symbols": ["I", "I", "I", "Bi", "I", "I", "Bi", "I", "I", "I", "I", "Bi", "I", "I", "Bi", "I", "I", "I", "I", "Bi", "I", "I", "Bi", "I", "I", "I", "I", "Bi", "I", "I", "Bi", "I", "Te", "Ga", "Ga", "Te", "Te", "Ga", "Ga", "Te", "Te", "Ga", "Ga", "Te", "Te", "Ga", "Ga", "Te", "Te", "Ga", "Ga", "Te", "Te", "Ga", "Ga", "Te", "Te", "Ga", "Ga", "Te", "Te", "Ga", "Ga", "Te", "Te", "Ga", "Ga", "Te", "Te", "Ga", "Ga", "Te", "Te", "Ga", "Ga", "Te", "Te", "Ga", "Ga", "Te", "Te", "Ga", "Ga", "Te"], "cell": [[14.899332, 0.0, 0.0], [-7.449667, 12.9032, 0.0], [0.0, 0.0, 26.1931]], "positions": [[1.259557, 2.181617, 7.0], [2.519114, 0.0, 10.616638], [4.930552, 0.0, 7.0], [-0.0, 4.301067, 8.808319], [2.465276, 4.269983, 10.616638], [-2.465276, 4.269983, 7.0], [3.724833, 2.150533, 8.808319], [-1.259557, 2.181617, 10.616638], [-2.465276, 8.633217, 7.0], [-1.20572, 6.4516, 10.616638], [1.205719, 6.4516, 7.0], [-3.724833, 10.752667, 8.808319], [-1.259557, 10.721583, 10.616638], [-6.19011, 10.721583, 7.0], [-0.0, 8.602133, 8.808319], [-4.984391, 8.633217, 10.616638], [8.709223, 2.181617, 7.0], [9.968779, 0.0, 10.616638], [12.380218, 0.0, 7.0], [7.449666, 4.301067, 8.808319], [9.914942, 4.269983, 10.616638], [4.98439, 4.269983, 7.0], [11.174499, 2.150533, 8.808319], [6.190109, 2.181617, 10.616638], [4.98439, 8.633217, 7.0], [6.243946, 6.4516, 10.616638], [8.655385, 6.4516, 7.0], [3.724832, 10.752667, 8.808319], [6.190109, 10.721583, 10.616638], [1.259556, 10.721583, 7.0], [7.449666, 8.602133, 8.808319], [2.465275, 8.633217, 10.616638], [10.624922, 1.493405, 19.1931], [12.344075, 3.147662, 17.93101], [12.344075, 3.147662, 15.505727], [10.624922, 1.493405, 14.243638], [7.759666, 4.471067, 19.1931], [9.478819, 6.125323, 17.93101], [9.478819, 6.125323, 15.505727], [7.759666, 4.471067, 14.243638], [6.613564, 0.500852, 19.1931], [8.332717, 2.155108, 17.93101], [8.332717, 2.155108, 15.505727], [6.613564, 0.500852, 14.243638], [4.894409, 7.448729, 19.1931], [6.613563, 9.102985, 17.93101], [6.613563, 9.102985, 15.505727], [4.894409, 7.448729, 14.243638], [3.748307, 3.478513, 19.1931], [5.467461, 5.132769, 17.93101], [5.467461, 5.132769, 15.505727], [3.748307, 3.478513, 14.243638], [-4.847462, 12.411498, 19.1931], [4.321358, 1.162554, 17.93101], [4.321358, 1.162554, 15.505727], [-4.847462, 12.411498, 14.243638], [2.029153, 10.42639, 19.1931], [3.748306, 12.080646, 17.93101], [3.748306, 12.080646, 15.505727], [2.029153, 10.42639, 14.243638], [0.883051, 6.456175, 19.1931], [2.602204, 8.110431, 17.93101], [2.602204, 8.110431, 15.505727], [0.883051, 6.456175, 14.243638], [-0.263051, 2.485959, 19.1931], [1.456102, 4.140215, 17.93101], [1.456102, 4.140215, 15.505727], [-0.263051, 2.485959, 14.243638], [6.040512, 11.418944, 19.1931], [0.31, 0.17, 17.93101], [0.31, 0.17, 15.505727], [6.040512, 11.418944, 14.243638], [-1.982205, 9.433836, 19.1931], [-0.263052, 11.088092, 17.93101], [-0.263052, 11.088092, 15.505727], [-1.982205, 9.433836, 14.243638], [11.771024, 5.463621, 19.1931], [-1.409154, 7.117877, 17.93101], [-1.409154, 7.117877, 15.505727], [11.771024, 5.463621, 14.243638], [8.905768, 8.441282, 19.1931], [-4.274411, 10.095539, 17.93101], [-4.274411, 10.095539, 15.505727], [8.905768, 8.441282, 14.243638]]}, "relaxed": {"symbols": ["I", "I", "I", "Bi", "I", "I", "Bi", "I", "I", "I", "I", "Bi", "I", "I", "Bi", "I", "I", "I", "I", "Bi", "I", "I", "Bi", "I", "I", "I", "I", "Bi", "I", "I", "Bi", "I", "Te", "Ga", "Ga", "Te", "Te", "Ga", "Ga", "Te", "Te", "Ga", "Ga", "Te", "Te", "Ga", "Ga", "Te", "Te", "Ga", "Ga", "Te", "Te", "Ga", "Ga", "Te", "Te", "Ga", "Ga", "Te", "Te", "Ga", "Ga", "Te", "Te", "Ga", "Ga", "Te", "Te", "Ga", "Ga", "Te", "Te", "Ga", "Ga", "Te", "Te", "Ga", "Ga", "Te", "Te", "Ga", "Ga", "Te"], "cell": [[14.899332, 0.0, 0.0], [-7.449667, 12.9032, 0.0], [0.0, 0.0, 26.42536]], "positions": [[1.246937, 2.163689, 7.002388], [2.496222, 0.010074, 10.657256], [4.954373, 0.004622, 7.000228], [0.002019, 4.30344, 8.838717], [2.466161, 4.293096, 10.684299], [-2.479441, 4.28886, 7.001353], [3.726893, 2.150028, 8.835145], [-1.260863, 2.159175, 10.674056], [-2.47555, 8.613868, 7.002241], [-1.233426, 6.453797, 10.686536], [1.227361, 6.450837, 7.003275], [-3.723321, 10.750124, 8.833933], [-1.24159, 10.751872, 10.674033], [8.698299, 10.741166, 7.002088], [0.000448, 8.601665, 8.842591], [9.939147, 8.619341, 10.669373], [8.695363, 2.161262, 7.000246], [9.945335, -0.009199, 10.684404], [12.402383, -0.001612, 7.002699], [7.449351, 4.301457, 8.840238], [9.927917, 4.287373, 10.691426], [4.974566, 4.292657, 7.000917], [11.174471, 2.1529, 8.838744], [6.200566, 2.166741, 10.69], [4.974956, 8.611426, 7.001491], [6.225941, 6.449653, 10.688693], [8.679868, 6.449247, 7.0], [3.721636, 10.752615, 8.837519], [6.204526, 10.730477, 10.667432], [1.248691, 10.740578, 7.001966], [7.447257, 8.60072, 8.833668], [2.47807, 8.604837, 10.683695], [10.625796, 1.493327, 19.42058], [12.346125, 3.149269, 18.187562], [12.342809, 3.148546, 15.756053], [10.628907, 1.498676, 14.515894], [7.757963, 4.469369, 19.421501], [9.473927, 6.123012, 18.188111], [9.473989, 6.121791, 15.755103], [7.756998, 4.470079, 14.509353], [6.613846, 0.499645, 19.424266], [8.332745, 2.150077, 18.18712], [8.3343, 2.154833, 15.753203], [6.614752, 0.494847, 14.512656], [4.893062, 7.447576, 19.42536], [6.61163, 9.098514, 18.188634], [6.610532, 9.098503, 15.754916], [4.888641, 7.451574, 14.511609], [3.747794, 3.477688, 19.423963], [5.461256, 5.132266, 18.187425], [5.466472, 5.13039, 15.751648], [3.752519, 3.474782, 14.515996], [-4.84629, 12.411395, 19.42432], [4.322427, 1.161579, 18.188044], [4.324635, 1.163983, 15.755392], [-4.848788, 12.403611, 14.541288], [2.029215, 10.42741, 19.424242], [3.754826, 12.076177, 18.188836], [3.746174, 12.080783, 15.756474], [2.027793, 10.432534, 14.512393], [0.883648, 6.458935, 19.424055], [2.603728, 8.114663, 18.186999], [2.601635, 8.113918, 15.750535], [0.886935, 6.457533, 14.510679], [-0.262143, 2.487155, 19.422833], [1.456611, 4.147549, 18.18821], [1.460966, 4.146599, 15.755306], [-0.252439, 2.488007, 14.529033], [6.043053, 11.418366, 19.424232], [0.314152, 0.172032, 18.189388], [0.311979, 0.173913, 15.763277], [6.041287, 11.428817, 14.536101], [-1.98217, 9.434355, 19.423594], [-0.262434, 11.087185, 18.187152], [-0.262085, 11.086542, 15.753683], [-1.987135, 9.426218, 14.520389], [-3.129391, 5.464391, 19.422685], [-1.41048, 7.121154, 18.187612], [-1.410174, 7.118441, 15.754361], [-3.128593, 5.464462, 14.511368], [8.905084, 8.43982, 19.423396], [-4.276691, 10.095173, 18.188636], [-4.274648, 10.090915, 15.759963], [8.897292, 8.43858, 14.528651]]}}, "run_times": ["r²SCAN+rVV10 relaxation of a free sheet in VASP, on 5×5 k-points (8 atoms): 1,596 s on 16 vCPUs (Intel Xeon).", "r²SCAN and HSE06 bands of a free sheet in VASP, on 6×6 k-points (8 atoms): 216 s on 60 vCPUs (AMD EPYC).", "r²SCAN bands of a free sheet with spin–orbit coupling in VASP, on 6×6 k-points (8 atoms): 369 s on 60 vCPUs (Intel Xeon).", "r²SCAN+rVV10 relaxation of a free sheet in VASP, on 8×8 k-points (4 atoms): 214 s on 16 vCPUs (AMD EPYC).", "r²SCAN and HSE06 bands of a free sheet in VASP, on 12×12 k-points (4 atoms): 243 s on 16 vCPUs (AMD EPYC).", "r²SCAN bands of a free sheet with spin–orbit coupling in VASP, on 24×24 k-points (4 atoms): 736 s on 16 vCPUs (AMD EPYC).", "r²SCAN+rVV10 search for the stack's spacing in VASP, on 2×2 k-points (84 atoms): 4,993 s on 60 vCPUs (AMD EPYC).", "r²SCAN+rVV10 relaxation of the stack in VASP, on 2×2 k-points (84 atoms): 9,083 s on 60 vCPUs (AMD EPYC).", "r²SCAN+rVV10 energy and dipole of the stack in VASP, on 2×2 k-points (84 atoms): 1,182 s on 60 vCPUs (Intel Xeon).", "r²SCAN+rVV10 energy and dipole of the stack's lower sheet in VASP, on 2×2 k-points (32 atoms): 513 s on 60 vCPUs (AMD EPYC).", "r²SCAN+rVV10 energy and dipole of the stack's upper sheet in VASP, on 2×2 k-points (52 atoms): 1,569 s on 60 vCPUs (AMD EPYC)."]}